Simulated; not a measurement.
{"formula": "Mn2Zn6Ga", "space_group": "Fmmm", "property": "relaxed structure and formation energy", "method": {"name": "r²SCAN", "program": "dft", "known_error": "On magnetic metals in our tests, it missed measured formation enthalpies by 0.08 eV per atom and volumes by 2% on average. Its competing phases and elements may have used any of our builds. Put on one zero, their energies agreed within 0.13 meV per atom in nine of ten, but about one magnetic run in fifty ended in another state."}, "notes": ["A learned potential took the relaxation's first steps, and DFT finished it. No distortion of lower symmetry was looked for, except any that an order of spins or orbitals brings, so the crystal may be unstable against one.", "The hull is built from a list of measured and predicted phases of these elements, in the same method. Most of those were relaxed by a learned potential and then loosely by DFT, which in a few left the potential's cell as it was.", "In our tests the cohesive energies of 22 transition metals missed by 0.4 eV per atom on average, and a compound carries its elements' errors in proportion.", "The states at the Fermi level are averaged over about 0.1 eV.", "A label such as Zn1 counts that element's sites, in the structure's order.", "The formation energy is relative to antiferromagnetic δ-Mn (lower in r²SCAN than its usual form), hcp Zn and α-Ga.", "Our list of phases has no other structure of this formula, so none was compared.", "r²SCAN can give a metal moments that are too large, or that the real one lacks, and can choose the wrong order."], "values": {"formation_energy_eV_per_atom": -0.07, "energy_above_hull_meV_per_atom": 35, "cohesive_energy_eV_per_atom": 2.08, "band_gap_eV": 0.0, "states_at_fermi_level_per_eV_per_atom": 0.36, "unenhanced_sommerfeld_coefficient_mJ_per_K2_per_mol_of_atoms": 0.85, "density_g_per_cm3": 7.48, "volume_Å3_per_atom": 14.1, "magnetic_order": "antiferromagnetic", "kind_of_order_is_decided_in_this_method": true, "net_moment_μB_per_formula_unit": 0.0, "dimensions_of_bonding": 3, "is_polar": false, "nearest_neighbours_Å": {"Zn–Zn": 2.63, "Mn–Ga": 2.67}, "neighbours": {"Mn": "2 Ga at 2.67 Å, 8 Zn (4 at 2.70, 2 at 2.71 and 2 at 2.75 Å) and 2 Mn at 2.80 Å [cuboctahedron]", "Zn1": "8 Zn (2 at 2.63, 2 at 2.71 and 4 at 2.73 Å), 2 Mn at 2.71 Å and 2 Ga at 2.74 Å [cuboctahedron]", "Zn2": "8 Zn at 2.67 to 2.73 Å, 3 Mn (2 at 2.70 and 1 at 2.75 Å) and 1 Ga at 2.74 Å [cuboctahedron]", "Ga": "4 Mn at 2.67 Å and 8 Zn at 2.74 Å [cuboctahedron]"}, "shortest_distances_of_other_pairs_Å": {"Ga–Ga": 3.81}, "lowest_mixture_of_other_formulas": [{"formula": "Mn2Zn5Ga", "space_group": "Pbam", "share_of_atoms": 0.889, "formation_energy_eV_per_atom": -0.118, "structure_is_from": "Alexandria"}, {"formula": "Zn", "share_of_atoms": 0.111}], "energy_above_that_mixture_meV_per_atom": 35}, "structure": {"cell": {"a": 3.807, "b": 11.584, "c": 11.511}, "sites": [["Mn", "8h", 0, 0.3389, 0], ["Zn", "8i", 0, 0, 0.3288], ["Zn", "16m", 0, 0.169, 0.1665], ["Ga", "4a", 0, 0, 0]], "relaxed_in": "r²SCAN", "before_relaxation": {"source": "a calculated one from the Alexandria database", "space_group": "Fmmm", "cell": {"a": 3.822, "b": 11.452, "c": 11.745}, "sites": [["Mn", "8h", 0, 0.3387, 0], ["Zn", "8i", 0, 0, 0.3299], ["Zn", "16m", 0, 0.1703, 0.1626], ["Ga", "4a", 0, 0, 0]]}}, "run_times": {"relaxation_and_ground_state": ["The learned potential PET-OMat, first guess at the structure, which DFT may not use (9 atoms): 10 s on 4 vCPUs (AMD EPYC).", "r²SCAN single point, 4 runs (9 atoms, spin-polarised): from 10 s (81 k-points) to 27 s (375 k-points, light settings) on 4 vCPUs (AMD EPYC), summing to 75 s.", "r²SCAN single point, 13 runs (spin-polarised): from 7 s (18 atoms, 180 k-points, light settings) to 63 s (36 atoms, 160 k-points, light settings) on 16 vCPUs (AMD EPYC), summing to 3.5 min.", "r²SCAN relaxation, 4 runs (spin-polarised): from 17 s (9 atoms, 648 k-points, 4 steps) to 24 s (9 atoms, 375 k-points, 6 steps) on 16 vCPUs (AMD EPYC), summing to 79 s.", "r²SCAN single point with band energies (18 atoms, 324 k-points, bands at 147 k-points, spin-polarised): 37 s on 16 vCPUs (AMD EPYC).", "Together these used 93 vCPU-minutes."]}}